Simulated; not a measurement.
{"formula": "YTi2Pt2In3", "space_group": "Amm2", "property": "plasma frequency and Fermi velocity", "method": {"name": "r²SCAN", "program": "The DFT code and BoltzTraP2 26.3.1", "known_error": "In our tests on 28 metals, its plasma frequencies missed the measured ones by 13% in the median and were mostly too high, most of all in the magnets Fe and FeSn, at 1.7 and 2.6 times the measured."}, "notes": ["BoltzTraP2 interpolated the bands from 228 irreducible k-points. The sums over the Fermi surface are at 300 K, without spin–orbit coupling. The plasma frequency is Drude's, unscreened. All electrons are taken to have one mean free path λ, which isn't calculated. Correlations that make electrons heavier are left out."], "values": {"plasma_frequency_eV": 3.16, "rms_fermi_velocity_1e5_m_per_s": 4.5, "resistivity_times_mean_free_path_1e-16_ohm_m2": 23.7, "lowest_plasma_frequency_eV": 1.89, "highest_plasma_frequency_eV": 4.78, "resistivity_times_mean_free_path_along_best_axis_1e-16_ohm_m2": 11.3, "resistivity_times_mean_free_path_along_worst_axis_1e-16_ohm_m2": 53.8}, "structure": {"cell": {"a": 3.304, "b": 13.019, "c": 7.373}, "sites": [["Y", "2a", 0, 0, 0], ["Ti", "4d", 0, 0.2084, 0.3659], ["Pt", "4e", 0.5, 0.1757, 0.084], ["In", "2b", 0.5, 0, 0.359], ["In", "4e", 0.5, 0.1212, 0.6956]], "relaxed_in": "r²SCAN", "starting_structure": "a calculated one from the Open Quantum Materials Database"}, "ground_state": {"method": "r²SCAN", "program": "dft", "energy_above_hull_meV_per_atom": 86, "magnetic_order": "none"}, "notes_on_the_results": {"notes": ["The plasma frequency is 4.78 eV along a, 1.90 along b and 1.89 along c, with a root mean square of 3.16. On their own k-mesh, these sums have 0.38 states per eV and atom at the Fermi level.", "The resistivity times λ is 11.3 × 10⁻¹⁶ Ω m² along a, 52.1 along b and 53.8 along c, with a harmonic mean of 23.7."]}, "run_times": {"this_property": ["r²SCAN single point with band energies (8 atoms, 288 k-points, bands at 92 k-points): 56 s on 4 vCPUs (Intel Xeon).", "r²SCAN single point with band energies, 2 runs (8 atoms, 288 k-points): 12 s (bands at 228 k-points) and 24 s (bands at 320 k-points) on 16 vCPUs (Intel Xeon).", "BoltzTraP2, band interpolation and Boltzmann transport, 2 runs (8 atoms, 6 bands): 4 s (92 irreducible k-points) and 4 s (228 irreducible k-points) on 4 vCPUs (AMD EPYC).", "Together these used 14 vCPU-minutes."]}}